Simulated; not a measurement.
{"formula": "Ca2ZrPt4Ge3", "space_group": "P-4m2", "property": "Bader charges", "method": {"name": "r²SCAN, with Bader's analysis of the density", "program": "our DFT code", "known_error": "In our tests on over 100 crystals, our DFT code's and VASP's mean charges of an element differed by 0.01 e in the median, and by about 0.3 e at most, in perchlorates, where our DFT code's match a calculation with all the electrons."}, "notes": ["Sites are numbered by element in the order of the structure's list, and are given only where an element's atoms differ by 0.05 e or more.", "A Bader charge is not an oxidation state: in a salt it's usually smaller, and in an alloy it also counts how the atoms share the space.", "Our own script averages the atoms' charges, and gives any maximum of the density on a bond between two like atoms of a non-metal or metalloid to those atoms.", "Electrons between the atoms, as in an electride, count as an atom's unless the density has a maximum there.", "The values leave out spin–orbit coupling."], "values": {"mean_charges_e": {"Ca": 1.44, "Zr": 1.63, "Pt": -1.18, "Ge": 0.07}, "charges_of_unlike_sites_e": {"Pt1": -0.79, "Pt2": -0.78, "Pt3": -1.57, "Ge1": -0.28, "Ge2": 0.24}, "mean_basin_volumes_Å3": {"Ca": 13.4, "Zr": 14.4, "Pt": 24.8, "Ge": 17.4}}, "structure": {"cell": {"a": 4.129, "c": 11.288}, "sites": [["Ca", "2g", 0, 0.5, 0.2671], ["Zr", "1a", 0, 0, 0], ["Pt", "1c", 0.5, 0.5, 0.5], ["Pt", "1d", 0, 0, 0.5], ["Pt", "2g", 0, 0.5, 0.849], ["Ge", "1b", 0.5, 0.5, 0], ["Ge", "2g", 0, 0.5, 0.6324]], "relaxed_in": "r²SCAN", "starting_structure": "a calculated one from the Alexandria database"}, "ground_state": {"method": "r²SCAN", "program": "our DFT code", "energy_above_hull_meV_per_atom": 83, "magnetic_order": "none"}, "run_times": {"this_property": ["Our DFT code, r²SCAN single point with Bader charges (10 atoms, 432 k-points): 59 s on 4 vCPUs (Intel Xeon)."]}}